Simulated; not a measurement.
{"formula": "MgZnIn14", "space_group": "P4/mmm", "property": "electric field gradients and quadrupole couplings", "method": {"name": "r²SCAN", "program": "dft", "known_error": "In our tests on 74 crystals, 83 quadrupole couplings of various elements lay typically 10% from the measured ones, and within 25% four times in five, though small ones can be far off."}, "notes": ["Spin–orbit coupling is left out, which can move the gradients at and beside In. In our tests it moved some heavy elements' by next to nothing, and Bi's in Bi₂Se₃ by over half."], "caution": "Some of these results are doubtful; see the notes after them.", "values": {"sites": null}, "structure": {"cell": {"a": 6.551, "c": 9.352}, "sites": [["Mg", "1a", 0, 0, 0], ["Zn", "1c", 0.5, 0.5, 0], ["In", "1b", 0, 0, 0.5], ["In", "1d", 0.5, 0.5, 0.5], ["In", "2e", 0, 0.5, 0.5], ["In", "2f", 0, 0.5, 0], ["In", "8r", 0.2531, 0.2531, 0.239]], "relaxed_in": "r²SCAN", "starting_structure": "a calculated one from the Alexandria database"}, "ground_state": {"method": "r²SCAN", "program": "dft", "energy_above_hull_meV_per_atom": 35, "magnetic_order": "none"}, "notes_on_the_results": {"notes": ["The gradients are for atoms at rest. Vzz is the tensor's principal value of largest size, in 10²¹ V/m², and η its asymmetry. C_Q is the size of eQVzz/h, for ¹¹⁵In, which has spin 9/2 and Q = +772 mb (Stone, IAEA, INDC(NDS)-0833, 2021). A site's number counts its element's sites in the structure's order. None is given as a value, since a gradient at In didn't settle.", "At In1, Vzz = +2.36 along c and η = 0.01, so ¹¹⁵In has C_Q = 44.0 MHz and its highest NQR line at 7.33 MHz. A coarser mesh of k-points changes it by 8%.", "The gradient at In2 didn't settle, since its Vzz of about +1.11 changes by 0.28 on a coarser mesh of k-points.", "The gradient at In3 didn't settle, since its Vzz of about −0.87 changes by 0.29 on a coarser mesh of k-points.", "At In4, Vzz = −3.76 at right angles to c (towards a neighbouring Mg) and η = 0.28, so ¹¹⁵In has C_Q = 70.2 MHz and its highest NQR line at 11.6 MHz.", "At In5, Vzz = −1.60 along its bonds to In and Mg and η = 0.72, so ¹¹⁵In has C_Q = 29.9 MHz and its highest NQR line at 4.78 MHz. A coarser mesh of k-points changes it by 18%.", "By Löwdin's projections, In1's p orbital along the axis of Vzz holds 0.53 electrons, and the two across it 0.56 each on average; In4's p orbital along the axis of Vzz holds 0.76 electrons, and the two across it 0.65 each on average; In5's p orbital along the axis of Vzz holds 0.66 electrons, and the two across it 0.61 each on average. These counts move charge from anions to cations, so they compare only between sites with like neighbours, and to about 0.03 electron. In our tests an imbalance of under 0.2 electron followed the gradient poorly.", "Vzz at other sites: Mg +0.03, Zn −0.40.", "At another element's site that isn't called unsure, a coarser mesh of k-points may change the gradient by up to a quarter, or by 0.04 × 10²¹ V/m² where it is small.", "The remaining notes are on the crystal's structure and ground state.", "The crystal's relaxation began in space group Cmmm with 16 atoms in the primitive cell, and ended within 0.03 Å of the higher symmetry of space group P4/mmm."]}, "run_times": {"this_property": ["r²SCAN single point with electric field gradients, 2 runs (16 atoms): 18 s (216 k-points) and 46 s (500 k-points) on 16 vCPUs (Intel Xeon).", "r²SCAN single point (16 atoms, 576 k-points): 64 s on 16 vCPUs (Intel Xeon).", "Together these used 34 vCPU-minutes."]}}